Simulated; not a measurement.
{"material": "amorphous SiO₂/largely crystalline HfO₂ with an oxide layer of 75% Pm and 25% Mg", "family": "dipole layers between amorphous silica and largely crystalline hafnia", "design": {"dopant": "Pm", "codopant": "Mg", "share": 25}, "added_cations_1e14_per_cm2": {"Mg": 1.81, "Pm": 5.44}, "method": "Learned potentials made this structure. NEP89 quenched the two films, and PET-MAD relaxed them, and then, with every mass set to 25 u, melted the middle of the stack at 5000 K, held it at 3200 K for 4.5 ps, cooled it to 1400 K in 9 ps and then to 100 K, and relaxed it. r²SCAN in our DFT code at 500 eV (PAW, Γ point, dipole correction) then relaxed it for up to 12 steps, towards 0.12 eV/Å. Atoms tagged 0 stayed where the potentials put them, and those tagged 2 moved as one body. The undoped stacks' and crystalline oxides' values were calculated beforehand in our DFT code, with the same PAW files. A threshold shift is the vacuum step of a blank, which is the same stack with a layer of HfO₂, less this stack's. The learned potential is poor for open 4f shells, so it melted La in place of Pm, and only the DFT relaxation tells the two apart. There Pm is trivalent, with its 4f electrons held in the core, so their levels are left out of the gap.", "check_against_measurements": "This method missed its check: for six elements, differences between mean shifts were 0.32 V off, where 0.25 was allowed and predicting no change gives 0.44. That supports a large change's direction, and not its size. The other quantities are unchecked. No measured shift was compared for Pm.", "limits": "There is no silicon channel, gate metal or fixed charge, and the layer was put at the interface by hand. The potentials have no explicit long-range electrostatics. PET-MAD's energies favour large dipoles more than r²SCAN's do, so it probably exaggerates differences between layers. The slab's free faces can set its gap. The melt's height is fixed by an assumed volume for each oxide, which the added thickness mostly repeats.", "note": "This is one small glass. Its step scatters from glass to glass by 0.6 to 1.2 V, depending on the layer, so only the mean of many is a prediction. A state's shares are as our DFT code divides it among the atoms, and another division would give other shares.", "caution": "Some of these results are doubtful; see the notes after them.", "zero_of_the_shifts": "The blank only adds HfO₂ to HfO₂, which should shift nothing, yet its vacuum step lies 0.26 ± 0.05 V from that of the stack with no layer, for an unknown cause. So the zero of these shifts is unsure by about that much, and those from the blank were mostly more negative than the measured ones.", "threshold_shift_of_all_cells_V": {"mean": -0.619, "standard_error": 0.078, "cells": 128, "mean_from_the_stack_with_no_layer": -0.355}, "r2SCAN": {"vacuum_step_hafnia_less_silica_eV": -1.873, "slab_gap_eV": 4.098, "highest_filled_state_shares": {"O": 0.95, "Si": 0.01, "Hf": 0.02, "Mg": 0.0, "Pm": 0.01}, "lowest_empty_state_shares": {"O": 0.4, "Si": 0.0, "Hf": 0.59, "Mg": 0.0, "Pm": 0.01}, "threshold_shift_V": 0.183, "largest_force_left_eV_per_angstrom": 0.124, "dopants": {"Mg": {"effective_coordination_number": 4.24, "oxygen_bond_angstrom": 2.083, "share_of_its_oxygens_on_Si": 0.44, "share_of_its_oxygens_on_Hf": 0.44}, "Pm": {"effective_coordination_number": 5.64, "oxygen_bond_angstrom": 2.393, "share_of_its_oxygens_on_Si": 0.34, "share_of_its_oxygens_on_Hf": 0.69}}, "Si_O_Si_bridges": 43, "oxygens_on_one_Si": 10, "O_O_bonds": 0}, "structure_from_the_learned_potentials": {"cell_angstrom": [10.5, 10.5, 29.0], "elements": "O O O O O O O O O Si O O Si Si O Si Si Si O O O O O O O Si O O O O O Si O O O O O O O O O O Si Si Si O Si O O O Si O O O Si Si O O Si Si Si O Si O Si Si O O Si O Si Si O Hf O O O O O O O Hf Hf O O O Hf Hf O Hf O O O Hf Hf O Hf O O O Hf O O O O O O Hf O O O O Hf O O Hf O Hf Hf O O O O Hf O Hf O O O O O Hf O Hf Hf O Hf Hf O Hf O Hf O O O Mg Pm O Pm Mg O Pm Pm O O O O Pm O O Pm O O", "tags": "1001000100101011101011011101100011011110001100100000001011101111101100002221211212211121211222111111121212112122211111221221121112222212212221221111111111111111111", "positions_angstrom": [[1.436, 2.251, 12.734], [7.977, 2.748, 6.884], [0.426, 9.484, 7.466], [5.747, 7.281, 13.395], [2.584, 2.646, 5.756], [4.185, 0.449, 6.217], [9.515, 9.741, 5.279], [1.478, 5.798, 9.781], [2.039, 4.202, 7.783], [7.746, 1.691, 8.079], [10.423, 10.326, 12.427], [6.371, 1.012, 7.622], [2.572, 1.026, 9.502], [0.568, 9.525, 5.84], [5.616, 4.57, 12.92], [5.311, 5.092, 9.688], [1.362, 6.1, 11.352], [9.56, 9.828, 8.254], [5.944, 9.543, 10.73], [1.297, 8.131, 5.342], [8.545, 6.241, 10.086], [4.139, 0.642, 9.67], [8.597, 4.931, 5.642], [8.823, 8.232, 11.911], [7.531, 2.125, 9.631], [2.342, 3.126, 11.761], [0.085, 3.268, 6.254], [9.6, 1.409, 18.707], [9.317, 3.535, 17.24], [8.351, 9.051, 7.498], [9.152, 0.88, 8.084], [5.559, 10.349, 6.875], [2.159, 4.759, 11.955], [10.358, 6.009, 11.956], [2.138, 6.81, 7.518], [1.763, 10.298, 10.249], [9.631, 9.503, 9.837], [6.248, 2.037, 12.003], [8.774, 2.797, 11.913], [9.245, 4.48, 8.226], [2.243, 1.184, 7.909], [7.773, 6.522, 7.593], [8.906, 6.645, 11.599], [6.152, 6.06, 12.435], [9.147, 3.828, 6.718], [1.614, 5.299, 5.46], [5.215, 3.278, 12.008], [8.038, 7.598, 5.257], [1.598, 0.23, 5.507], [6.657, 4.666, 8.853], [1.607, 3.85, 6.264], [4.051, 5.562, 8.776], [10.165, 6.702, 6.622], [6.602, 9.758, 5.736], [7.714, 1.849, 11.213], [1.216, 6.734, 6.183], [3.776, 2.75, 12.57], [7.79, 5.98, 12.57], [4.805, 9.62, 9.642], [2.69, 1.112, 6.339], [7.964, 3.817, 16.375], [3.633, 8.555, 10.067], [9.335, 9.728, 11.434], [5.697, 6.181, 10.857], [2.512, 9.081, 11.127], [8.066, 5.465, 8.774], [4.886, 3.754, 10.5], [8.06, 0.288, 11.609], [8.619, 6.443, 6.221], [5.19, 9.317, 8.107], [2.451, 5.576, 8.531], [8.099, 9.102, 5.886], [5.543, 3.822, 21.926], [4.073, 7.323, 23.313], [2.778, 2.076, 23.688], [1.933, 5.544, 20.065], [5.22, 9.072, 23.739], [9.573, 5.895, 19.29], [2.033, 1.509, 15.417], [8.072, 3.824, 21.736], [9.735, 0.722, 15.959], [6.66, 5.572, 22.217], [1.409, 2.076, 22.213], [2.419, 9.193, 15.878], [6.882, 5.671, 20.052], [5.136, 8.495, 16.335], [1.41, 9.074, 22.211], [2.672, 3.678, 19.548], [10.471, 2.072, 23.74], [2.585, 0.423, 19.568], [7.597, 2.494, 15.507], [2.778, 9.077, 23.686], [2.776, 5.578, 23.687], [4.073, 0.322, 23.316], [0.445, 2.174, 16.917], [4.396, 0.493, 14.568], [5.474, 2.386, 18.441], [5.985, 0.664, 17.37], [4.544, 4.272, 19.046], [7.394, 9.791, 14.671], [5.796, 9.104, 18.12], [2.823, 7.324, 21.729], [1.802, 9.072, 20.073], [5.218, 5.572, 23.739], [1.993, 7.364, 17.772], [8.027, 5.575, 23.692], [6.986, 1.917, 19.86], [7.691, 0.539, 16.1], [0.293, 3.825, 21.927], [6.8, 9.139, 20.008], [0.294, 7.325, 21.926], [10.471, 9.074, 23.739], [9.324, 7.324, 23.319], [9.513, 8.938, 19.53], [1.467, 2.12, 20.148], [5.68, 5.731, 18.28], [1.725, 3.569, 17.786], [3.225, 7.368, 16.199], [4.072, 3.822, 23.317], [8.073, 0.324, 21.734], [4.543, 5.765, 16.587], [8.029, 2.076, 23.694], [8.074, 7.323, 21.734], [3.528, 0.41, 16.334], [4.609, 7.366, 18.98], [6.66, 2.074, 22.219], [7.937, 9.739, 17.636], [3.972, 1.929, 19.674], [7.086, 7.235, 17.891], [2.823, 0.324, 21.73], [5.545, 0.324, 21.927], [9.326, 0.323, 23.317], [0.294, 0.324, 21.923], [1.408, 5.576, 22.213], [2.72, 7.339, 19.602], [5.22, 2.073, 23.743], [6.661, 9.074, 22.216], [8.4, 0.113, 19.56], [5.547, 7.323, 21.926], [9.323, 3.823, 23.32], [8.029, 9.076, 23.692], [8.301, 7.265, 19.625], [2.82, 3.824, 21.732], [10.47, 5.574, 23.741], [8.198, 5.162, 15.546], [10.468, 5.56, 15.624], [7.468, 7.412, 15.397], [3.963, 9.982, 18.41], [9.908, 1.834, 13.61], [2.694, 0.84, 13.542], [2.024, 6.054, 15.32], [2.933, 3.895, 15.54], [8.968, 3.74, 19.554], [0.485, 3.572, 15.315], [9.72, 7.44, 15.938], [2.306, 2.473, 10.272], [1.79, 7.657, 11.591], [0.224, 9.054, 17.153], [4.144, 2.38, 16.9], [6.814, 3.97, 17.609], [5.63, 9.742, 12.94], [3.168, 9.791, 12.419], [1.641, 0.626, 17.803]]}, "structure_after_r2SCAN": {"cell_angstrom": [10.5, 10.5, 29.0], "elements": "O O O O O O O O O Si O O Si Si O Si Si Si O O O O O O O Si O O O O O Si O O O O O O O O O O Si Si Si O Si O O O Si O O O Si Si O O Si Si Si O Si O Si Si O O Si O Si Si O Hf O O O O O O O Hf Hf O O O Hf Hf O Hf O O O Hf Hf O Hf O O O Hf O O O O O O Hf O O O O Hf O O Hf O Hf Hf O O O O Hf O Hf O O O O O Hf O Hf Hf O Hf Hf O Hf O Hf O O O Mg Pm O Pm Mg O Pm Pm O O O O Pm O O Pm O O", "tags": "1001000100101011101011011101100011011110001100100000001011101111101100002221211212211121211222111111121212112122211111221221121112222212212221221111111111111111111", "positions_angstrom": [[1.344, 2.224, 12.895], [7.977, 2.748, 6.884], [0.426, 9.484, 7.466], [5.429, 7.008, 13.362], [2.584, 2.646, 5.756], [4.185, 0.449, 6.217], [9.515, 9.741, 5.279], [1.381, 5.655, 9.717], [2.039, 4.202, 7.783], [7.746, 1.691, 8.079], [10.546, 10.255, 12.435], [6.371, 1.012, 7.622], [2.511, 0.902, 9.487], [0.568, 9.525, 5.84], [5.704, 4.381, 12.792], [5.289, 5.019, 9.656], [1.224, 5.912, 11.287], [9.56, 9.828, 8.254], [5.833, 9.4, 10.813], [1.297, 8.131, 5.342], [8.478, 6.244, 10.109], [4.064, 0.517, 9.722], [8.597, 4.931, 5.642], [8.939, 8.206, 11.911], [7.543, 2.106, 9.632], [2.254, 2.978, 11.813], [0.085, 3.268, 6.254], [9.056, 0.937, 18.502], [8.712, 2.95, 17.002], [8.351, 9.051, 7.498], [9.152, 0.88, 8.084], [5.559, 10.349, 6.875], [2.042, 4.616, 11.896], [10.243, 5.847, 11.95], [2.138, 6.81, 7.518], [1.671, 10.1, 10.05], [9.632, 9.481, 9.83], [6.141, 1.868, 11.881], [8.603, 2.828, 11.973], [9.245, 4.48, 8.226], [2.243, 1.184, 7.909], [7.773, 6.522, 7.593], [8.853, 6.625, 11.623], [6.06, 5.912, 12.379], [9.147, 3.828, 6.718], [1.614, 5.299, 5.46], [5.15, 3.138, 11.908], [8.038, 7.598, 5.257], [1.598, 0.23, 5.507], [6.657, 4.666, 8.853], [1.607, 3.85, 6.264], [4.051, 5.562, 8.776], [10.165, 6.702, 6.622], [6.602, 9.758, 5.736], [7.651, 1.806, 11.212], [1.216, 6.734, 6.183], [3.72, 2.726, 12.538], [7.684, 6.093, 12.627], [4.768, 9.515, 9.647], [2.69, 1.112, 6.339], [7.445, 3.369, 16.072], [3.591, 8.379, 9.903], [9.404, 9.694, 11.43], [5.645, 6.105, 10.824], [2.383, 8.843, 10.873], [8.066, 5.465, 8.774], [4.834, 3.655, 10.404], [8.195, 0.305, 11.63], [8.619, 6.443, 6.221], [5.19, 9.317, 8.107], [2.451, 5.576, 8.531], [8.099, 9.102, 5.886], [5.033, 3.259, 21.612], [3.563, 6.759, 22.999], [2.268, 1.512, 23.374], [1.402, 4.991, 19.757], [4.71, 8.509, 23.424], [9.003, 5.317, 18.974], [1.359, 1.036, 15.245], [7.563, 3.26, 21.422], [9.251, 0.286, 15.684], [6.15, 5.009, 21.902], [0.899, 1.512, 21.899], [1.841, 8.699, 15.57], [6.366, 5.097, 19.719], [4.618, 7.944, 16.052], [0.9, 8.511, 21.897], [2.163, 3.14, 19.256], [9.961, 1.509, 23.426], [2.081, -0.12, 19.292], [7.113, 2.075, 15.147], [2.268, 8.514, 23.372], [2.267, 5.015, 23.373], [3.563, -0.241, 23.002], [-0.125, 1.671, 16.81], [3.773, 0.063, 14.378], [4.925, 1.882, 18.125], [5.526, 0.197, 17.098], [4.026, 3.766, 18.769], [6.891, 9.35, 14.461], [5.275, 8.618, 17.789], [2.313, 6.761, 21.414], [1.293, 8.522, 19.774], [4.708, 5.008, 23.424], [1.411, 6.887, 17.457], [7.518, 5.012, 23.378], [6.439, 1.417, 19.576], [7.23, 0.133, 15.822], [-0.217, 3.262, 21.612], [6.28, 8.596, 19.688], [-0.216, 6.761, 21.611], [9.962, 8.511, 23.424], [8.814, 6.76, 23.004], [8.995, 8.397, 19.181], [0.973, 1.562, 19.839], [5.087, 5.239, 17.942], [1.245, 3.046, 17.487], [2.651, 6.845, 15.881], [3.562, 3.258, 23.002], [7.563, -0.239, 21.42], [3.889, 5.208, 16.328], [7.519, 1.513, 23.379], [7.565, 6.76, 21.42], [2.904, -0.044, 16.09], [4.046, 6.861, 18.687], [6.15, 1.511, 21.904], [7.446, 9.235, 17.303], [3.461, 1.396, 19.376], [6.549, 6.715, 17.582], [2.313, -0.239, 21.416], [5.035, -0.239, 21.612], [8.816, -0.241, 23.003], [-0.216, -0.239, 21.608], [0.898, 5.012, 21.898], [2.157, 6.782, 19.282], [4.71, 1.51, 23.429], [6.151, 8.51, 21.902], [7.878, -0.432, 19.258], [5.037, 6.76, 21.611], [8.813, 3.26, 23.006], [7.519, 8.513, 23.377], [7.78, 6.714, 19.303], [2.31, 3.261, 21.418], [9.96, 5.011, 23.427], [7.718, 4.774, 15.367], [9.942, 5.201, 15.288], [7.051, 7.048, 15.235], [3.448, 9.506, 18.066], [9.683, 1.712, 13.546], [1.896, 0.175, 13.348], [1.481, 5.564, 14.97], [2.261, 3.338, 15.257], [8.112, 3.268, 19.189], [-0.102, 3.194, 15.156], [9.268, 7.07, 15.609], [2.156, 2.257, 10.359], [1.62, 7.489, 11.41], [-0.241, 8.581, 16.863], [3.579, 1.889, 16.623], [6.266, 3.484, 17.298], [5.135, 9.336, 12.93], [2.951, 9.497, 12.215], [1.051, 0.06, 17.577]]}, "notes_on_the_results": {"known_limit": "Where our DFT code holds a lanthanide's 4f shell in the core, it uses pslibrary's PAW files with an added f projector. That projector was set by agreement with VASP, so a repeat in VASP isn't wholly independent. "}, "run_times": ["melt and quench of 2 cells with the learned potential PET-MAD, 64 runs (163 atoms): 2,687 to 6,973 s each on 4 vCPUs (AMD EPYC, Intel Xeon).", "r²SCAN relaxation in our DFT code, 128 runs (163 atoms): 160 to 1,145 s each on 16 vCPUs (AMD EPYC, Intel Xeon).", "HSE06 single point in our DFT code, 4 runs (163 atoms): 549 to 961 s each on 16 vCPUs (AMD EPYC, Intel Xeon)."]}